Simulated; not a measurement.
{"formula": "La2AgAu4Al3", "space_group": "P-4m2", "property": "relaxed structure and formation energy", "method": {"name": "r²SCAN", "program": "our DFT code", "known_error": "On alloys and other crystals with few anions or none in our tests, it missed measured formation enthalpies by 0.05 eV per atom and volumes by 1.5% on average. Its competing phases and elements may have used any of our builds. Put on one zero, their energies agreed within 0.13 meV per atom in nine of ten, but about one magnetic run in fifty ended in another state."}, "notes": ["A learned potential took the relaxation's first steps, and DFT finished it. No distortion of lower symmetry was looked for, except any that an order of spins or orbitals brings, so the crystal may be unstable against one.", "The values with spin–orbit coupling rest on a further run, with no atom moved. All the others leave it out. In our tests on six compounds, our DFT code and VASP differed by 0.01 eV per atom on average in the coupling's effect on the formation energy.", "The hull is built from a list of measured and predicted phases of these elements, in the same method. Most of those were relaxed by a learned potential and then loosely by DFT, which in a few left the potential's cell as it was.", "In our tests the cohesive energies of 22 transition metals missed by 0.4 eV per atom on average, and a compound carries its elements' errors in proportion.", "The states at the Fermi level are averaged over about 0.1 eV.", "A label such as Au1 counts that element's sites, in the structure's order.", "The formation energy is relative to double hcp La, fcc Ag, fcc Au and fcc Al.", "Our list of phases has no other structure of this formula, so none was compared."], "structure": {"cell": {"a": 4.499, "c": 10.531}, "sites": [["La", "2g", 0, 0.5, 0.249], ["Ag", "1a", 0, 0, 0], ["Au", "1c", 0.5, 0.5, 0.5], ["Au", "1d", 0, 0, 0.5], ["Au", "2g", 0, 0.5, 0.8589], ["Al", "1b", 0.5, 0.5, 0], ["Al", "2g", 0, 0.5, 0.6221]], "relaxed_in": "r²SCAN", "before_relaxation": {"source": "a calculated one from the Alexandria database", "space_group": "P-4m2", "cell": {"a": 4.511, "c": 10.663}, "sites": [["La", "2g", 0, 0.5, 0.2512], ["Ag", "1a", 0, 0, 0], ["Au", "1c", 0.5, 0.5, 0.5], ["Au", "1d", 0, 0, 0.5], ["Au", "2g", 0, 0.5, 0.8566], ["Al", "1b", 0.5, 0.5, 0], ["Al", "2g", 0, 0.5, 0.6223]]}}, "values": {"formation_energy_eV_per_atom": -0.702, "energy_above_hull_meV_per_atom": 53, "cohesive_energy_eV_per_atom": 4.22, "band_gap_eV": 0.0, "states_at_fermi_level_per_eV_per_atom": 0.53, "unenhanced_sommerfeld_coefficient_mJ_per_K2_per_mol_of_atoms": 1.26, "density_g_per_cm3": 9.77, "volume_Å3_per_atom": 21.32, "magnetic_order": "none", "formation_energy_with_spin_orbit_eV_per_atom": -0.729, "band_gap_with_spin_orbit_eV": 0.0, "states_at_fermi_level_with_spin_orbit_per_eV_per_atom": 0.53, "dimensions_of_bonding": 3, "is_polar": false, "nearest_neighbours_Å": {"Au–Al": 2.49, "Ag–Au": 2.7, "La–Au": 3.38}, "neighbours": {"La": "8 Au (4 at 3.38 and 4 at 3.47 Å), 2 Ag at 3.45 Å and 6 Al (2 at 3.45 and 4 at 3.46 Å)", "Ag": "4 Au at 2.70 Å, 4 Al at 3.18 Å and 4 La at 3.45 Å [distorted cuboctahedron]", "Au1 and Au2": "4 Al at 2.59 Å, 4 Au at 3.18 Å and 4 La at 3.47 Å [distorted cuboctahedron]", "Au3": "3 Al (1 at 2.49 and 2 at 2.70 Å), 2 Ag at 2.70 Å and 4 La at 3.38 Å", "Al1": "4 Au at 2.70 Å, 4 Ag at 3.18 Å and 4 La at 3.45 Å [distorted cuboctahedron]", "Al2": "5 Au (1 at 2.49 and 4 at 2.59 Å) and 4 La at 3.46 Å"}, "lowest_mixture_of_other_formulas": [{"formula": "LaAu2Al2", "space_group": "P4/nmm", "share_of_atoms": 0.75, "formation_energy_eV_per_atom": -0.83, "structure_is_by_analogy": true}, {"formula": "LaAu2", "space_group": "Imma", "share_of_atoms": 0.15, "formation_energy_eV_per_atom": -0.883, "structure_is_from": "the Materials Project"}, {"formula": "Ag", "share_of_atoms": 0.1}], "energy_above_that_mixture_meV_per_atom": 53}, "notes_on_the_results": {"notes": ["No lower state came from starting with parallel or opposed spins."]}, "run_times": {"relaxation_and_ground_state": ["The learned potential PET-MAD, first guess at the structure, which DFT may not use (10 atoms): 13 s on 4 vCPUs (AMD EPYC).", "Our DFT code, r²SCAN single point, 9 runs: from 12 s (10 atoms, 144 k-points, light settings) to 46 s (20 atoms, 72 k-points, spin-polarised, light settings) on 4 vCPUs (AMD EPYC), summing to 4.1 min.", "Our DFT code, r²SCAN single point, 2 runs (20 atoms, 72 k-points, spin-polarised, light settings): 22 to 24 s each on 16 vCPUs (AMD EPYC).", "Our DFT code, r²SCAN relaxation (10 atoms, 196 k-points, 5 steps): 11 s on 16 vCPUs (AMD EPYC).", "Our DFT code, r²SCAN single point with band energies (10 atoms, 216 k-points, bands at 121 k-points): 15 s on 16 vCPUs (AMD EPYC).", "Our DFT code, r²SCAN single point with density of states (10 atoms, 147 k-points, 1,176-point k-mesh for the density of states): 11 s on 16 vCPUs (AMD EPYC).", "Our DFT code, r²SCAN+SOC single point with density of states (10 atoms, 147 k-points, 1,176-point k-mesh for the density of states): 36 s on 16 vCPUs (AMD EPYC).", "Together these used 49 vCPU-minutes."]}}